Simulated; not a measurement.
{"formula": "ErSF", "space_group": "P4/nmm", "property": "electronic permittivity and Born charges", "method": {"name": "HSE06 perturbation theory, with the ions held, on the structure from r²SCAN", "program": "our DFT code", "known_error": "In our tests of HSE06 on 19 crystals without moments, the electronic permittivity was typically 2% from the measured one, and at worst 35% too low, but no tested crystal had 4f in the core."}, "notes": ["The indices and the reflectance, at normal incidence, hold well below the gap and above the vibrations, and the polarisability is by Clausius and Mossotti's relation. A single permittivity is a mean over directions, and the single index and the reflectance follow from the mean electronic permittivity. The principal indices are listed lowest first, and the birefringence is their spread.", "Tensors have x along a and y in the plane of a and b, and a Born tensor is that of the atom at its site's listed position, with a row for each direction of the field.", "The structure's stability wasn't tested in HSE06.", "The remaining notes are on the crystal's structure and ground state.", "Er is calculated as trivalent, with its 4f electrons held in the core, so their moment and levels are left out. Its PAW file is pslibrary's, regenerated with an added f projector that was set by agreement with VASP.", "The gap in r²SCAN is typically 20 to 30% too narrow, by our tests."], "caution": "The crystal's structure or ground state is in some doubt; see the notes after the results.", "structure": {"origin_choice": 2, "cell": {"a": 3.722, "c": 6.759}, "sites": [["Er", "2c", 0.25, 0.25, 0.2258], ["S", "2c", 0.25, 0.25, 0.645], ["F", "2a", 0.75, 0.25, 0]], "relaxed_in": "r²SCAN", "starting_structure": "a measured one from the Crystallography Open Database"}, "values": {"electronic_permittivity": 5.14, "refractive_index": 2.27, "principal_refractive_indices": [2.077, 2.356, 2.356], "birefringence": 0.28, "reflectance_below_the_gap": 0.15, "electronic_polarisability_Å3_per_formula_unit": 6.48, "electronic_permittivity_tensor": [[5.55, 0, 0], [0, 5.55, 0], [0, 0, 4.31]], "born_charges_e": [{"site": "Er", "mean": 3.87, "tensor": [[3.95, 0, 0], [0, 3.95, 0], [0, 0, 3.72]]}, {"site": "S", "mean": -2.2, "tensor": [[-2.6, 0, 0], [0, -2.6, 0], [0, 0, -1.4]]}, {"site": "F", "mean": -1.68, "tensor": [[-1.35, 0, 0], [0, -1.35, 0], [0, 0, -2.32]]}]}, "ground_state": {"method": "r²SCAN", "program": "our DFT code", "energy_above_hull_meV_per_atom": 0, "magnetic_order_without_4f_moments": "none"}, "notes_on_the_results": {"notes": ["The remaining notes are on the crystal's structure and ground state.", "Learned potentials relaxed some other structures of this formula and put them higher, and DFT didn't calculate them, so one may still be lower."]}, "run_times": {"this_property": ["Our DFT code, HSE06 single point (6 atoms, 75 k-points): 17 s on 16 vCPUs (AMD EPYC).", "Our DFT code, HSE06 DFPT permittivity and Born charges with their ground state (6 atoms, 75 k-points, 256-point k-mesh for the field's response in a reduced basis, 600-point k-mesh for the sum of the electric susceptibility, 32-point k-mesh for the exact exchange in that response): 4.7 min on 16 vCPUs (AMD EPYC).", "Together these used 80 vCPU-minutes."]}}